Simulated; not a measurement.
{"formula": "SrInIO6", "space_group": "P-31c", "property": "Bader charges", "method": {"name": "r²SCAN, with Bader's analysis of the density", "program": "our DFT code", "known_error": "In our tests on over 100 crystals, our DFT code's and VASP's mean charges of an element differed by 0.01 e in the median, and by about 0.3 e at most, in perchlorates, where our DFT code's match a calculation with all the electrons."}, "notes": ["A Bader charge is not an oxidation state: in a salt it's usually smaller, and in an alloy it also counts how the atoms share the space.", "Our own script averages the atoms' charges, and gives any maximum of the density on a bond between two like atoms of a non-metal or metalloid to those atoms.", "The values leave out spin–orbit coupling.", "The remaining notes are on the crystal's structure and ground state.", "The gap in r²SCAN is typically 20 to 30% too narrow, by our tests."], "structure": {"cell": {"a": 5.412, "c": 10.489}, "sites": [["Sr", "2b", 0, 0, 0], ["In", "2c", "1/3", "2/3", 0.25], ["I", "2d", "2/3", "1/3", 0.25], ["O", "12i", 0.0384, 0.3915, 0.6466]], "relaxed_in": "r²SCAN", "starting_structure": "a calculated one from the Alexandria database"}, "values": {"mean_charges_e": {"Sr": 1.72, "In": 2.0, "I": 3.63, "O": -1.23}, "mean_basin_volumes_Å3": {"Sr": 17.9, "In": 12.1, "I": 8.4, "O": 15.8}}, "ground_state": {"method": "r²SCAN", "program": "our DFT code", "energy_above_hull_meV_per_atom": 0, "magnetic_order": "none"}, "run_times": {"this_property": ["Our DFT code, r²SCAN single point with Bader charges (18 atoms, 196 k-points): 32 s on 4 vCPUs (Intel Xeon)."]}}